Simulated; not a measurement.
{"formula": "Ag2BeSiS4", "space_group": "I-4", "property": "point defect", "of": {"defect": "S vacancy"}, "method": {"name": "DD-RSH-CAM supercell at one k-point, with the atoms held where r²SCAN left them after a search in PBEsol, and corrected for its size", "program": "VASP 6.6.1, with our DFT code for the band gap and the permittivities, and pydefect 0.10.1 for the correction", "known_error": "Seven anion vacancies' levels were 0.2 eV from measured ones on average."}, "notes": ["Charges from +2 to −2 were calculated, in a supercell of 48 atoms whose images lie 10.1 Å apart. There, at one mean-value k-point, away from Γ, VASP relaxed 14 defect structures with PBEsol, and then, with r²SCAN, the best at each charge that the defect held. A relaxation stops, often at its first step in the second functional, once it is predicted to gain under 4 meV more in the first or 8 meV in the second, and that gain is counted. One that runs out of steps may have up to 50 meV left. The size correction (after Kumagai and Oba) uses a static permittivity of 8.1 to 8.6 by axis.", "Only the nearest neighbours are listed, so longer bonds may be left out.", "The remaining notes are on the crystal's structure and ground state.", "r²SCAN puts Cu's and Ag's filled d levels too high, so such a compound's gap is typically 0.6 to 1.1 eV too narrow, and can close."], "caution": "Some of these results are doubtful; see the notes after them.", "values": {"host_band_gap_eV": 3.93, "stable_charges": [2, 0, -1, -2], "further_charges_may_be_stable": true, "transition_levels": [{"charges": "+2/0", "above_valence_band_eV": 1.16, "below_conduction_band_eV": 2.76}, {"charges": "0/-1", "above_valence_band_eV": 3.32, "below_conduction_band_eV": 0.61}, {"charges": "-1/-2", "above_valence_band_eV": 3.46, "below_conduction_band_eV": 0.47}]}, "structure": {"cell": {"a": 5.63, "c": 9.646}, "sites": [["Ag", "2a", 0, 0, 0], ["Ag", "2c", 0, 0.5, 0.25], ["Be", "2b", 0, 0, 0.5], ["Si", "2d", 0, 0.5, 0.75], ["S", "8g", 0.1858, 0.25, 0.6232]], "relaxed_in": "r²SCAN", "starting_structure": "a calculated one from the Alexandria database"}, "ground_state": {"method": "r²SCAN", "program": "our DFT code", "energy_above_hull_meV_per_atom": 0, "magnetic_order": "none"}, "notes_on_the_results": {"notes": ["VASP then ran DD-RSH-CAM on five of the defect's structures and on the perfect cell, with the atoms held. Those are the states that were stable in r²SCAN or might become so, and the hybrid hasn't tested any other charge. The valence-band top is the perfect cell's highest level, moved by r²SCAN's step from its k-point to the true top, and the gap of 3.9 eV is DD-RSH-CAM's by our DFT code. DD-RSH-CAM's share of exact exchange falls from 100% at short range to 17% at long range, which is the inverse of the crystal's electronic permittivity, and is half way between at 0.4 Å.", "As the Fermi level rises through the gap, the defect's charge goes from +2 to 0, then −1, then −2. (+2/0) lies 1.16 eV above the valence-band top and 2.76 eV below the conduction-band bottom. It takes more than one electron at once (negative U), and there the charge +1 lies 0.36 eV higher. (0/−1) lies 3.32 eV above the valence-band top and 0.61 eV below the conduction-band bottom. (−1/−2) lies 3.46 eV above the valence-band top and 0.47 eV below the conduction-band bottom.", "Counting from the valence-band top, the study from r²SCAN's energies, in HSE06's gap of 3.4 eV, has (+2/0) at 0.74 eV; (0/−1) at 2.81 eV; (−1/−2) at 3.07 eV. That puts (+2/0) 2.64 eV, (0/−1) 0.57 eV and (−1/−2) 0.31 eV below HSE06's conduction-band bottom.", "At a charge of +2, its nearest Be (at first 2.12 Å away) moves about 0.7 Å outwards, its nearest Si (at first 2.14 Å away) moves about 0.85 Å outwards, and its 2 nearest Ag (at first 2.56 Å away) move about 0.55 Å outwards. At a charge of 0, one Ag atom nearby moves 1.2 Å towards the site, and then has 1 Si at 2.62 Å, 2 S at 2.64 to 2.79 Å and 2 Ag at 2.70 to 3.03 Å, while one other Ag atom moves 0.8 Å towards the site. At a charge of −1, with one unpaired electron and 66% of the atoms' spin on one Be, one Si and two Ag, one Ag atom nearby moves 1.6 Å towards the site, and then has 1 Si at 2.51 Å, 1 Be at 2.59 Å, 2 Ag at 2.64 to 2.99 Å and 1 S at 2.64 Å, while one other Ag atom moves 1.3 Å towards the site. At a charge of −2, one Ag atom nearby moves 1.7 Å towards the site, and then has 1 Si at 2.46 Å, 1 Be at 2.48 Å, 2 Ag at 2.63 to 3.04 Å and 1 S at 2.74 Å, while one other Ag atom moves 1.4 Å towards the site.", "The study in r²SCAN has these doubts, which the hybrid hasn't tested. With the Fermi level at the conduction-band bottom, Si on S's site and a distant vacancy of Si together cost 1.1 eV less, so there this vacancy may turn into such a pair.", "The charge −1 is stable by only 0.07 eV, which is within this method's error, so it may not be stable at all."]}, "run_times": {"this_property": ["Our DFT code, r²SCAN DFPT permittivity and Born charges with their ground state (8 atoms, 5×5×5 k-mesh, further k-points of its own for the field's response): 11 s on 16 vCPUs (AMD EPYC).", "Our DFT code, RPA@r²SCAN dielectric matrix at one q-point with its ground state (8 atoms, 4 k-points, 638 empty bands, 150 eV screening cutoff): 9 s on 16 vCPUs (AMD EPYC).", "Our DFT code, DD-RSH-CAM single point (8 atoms, 4×4×4 k-mesh): 23 s on 16 vCPUs (AMD EPYC).", "Our DFT code, DD-RSH-CAM's screened stand-in single point with band energies (8 atoms, 4×4×4 k-mesh, bands at 1 k-point): 35 s on 16 vCPUs (AMD EPYC).", "Our DFT code, r²SCAN single point (8 atoms, 4×4×4 k-mesh): 11 s on 4 vCPUs (AMD EPYC 7R43).", "Our DFT code, HSE06 single point with band energies (8 atoms, 4×4×4 k-mesh, bands at 1 k-point): 13 s on 16 vCPUs (AMD EPYC).", "Our DFT code, r²SCAN single point with band energies (8 atoms, 5×5×5 k-mesh, bands at 4 k-points): 7 s on 4 vCPUs (Intel Xeon 6975P-C).", "Our DFT code, r²SCAN DFPT Γ-point phonons, permittivity and Born charges with their ground state (8 atoms, 5×5×5 k-mesh, further k-points of its own for the field's response): 87 s on 4 vCPUs (Intel Xeon Platinum 8488C).", "pydefect, finite-size charge corrections, 25 runs: 2 to 5 s each on 4 vCPUs, summing to 62 s.", "Its runs, timed or not, include those on the perfect crystal, and the semilocal search for the defect's structures."]}}